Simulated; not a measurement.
{"what": "Modifying a surface, as before an etch: added Br, on bare Au(100)", "coverage": "1 Br atom in the cell, which is 0.7 per nm², or 1/16 for each (1×1) cell of the unreconstructed face", "series": "The coverage changes, through 1, 4, 8, 12, 16 and 24 in the cell.", "method": "Plane-wave PAW DFT in our DFT code, with a smooth cutoff centred on 570 eV, a Γ-centred 3×3 mesh, a dipole correction, and Gaussian smearing of 0.2 eV, extrapolated to zero. Slabs and gases were relaxed in r²SCAN+rVV10. RPBE and rev-vdW-DF2 are single points on the r²SCAN+rVV10 structures and lattice, and of those only rev-vdW-DF2 has dispersion. The cell keeps the untreated lattice, so a modified layer can be strained. Energies have no zero-point, thermal or spin–orbit terms, and none is a barrier. Each slab's energy had a search for lower electronic states, spin-polarised ones included. Each gas is the lowest of a few shapes, in each functional's own lowest spin, which needn't be the measured ground state.", "starting_surface": "Au₈₀, over 134.5 Å². The slab was cut from the bulk crystal, with 5 atomic layers. The lowest 2 are held at the bulk's places. It lacks any reconstruction that needs a larger cell or another number of atoms, which the real clean face can have.", "search": "Basin hopping with short anneals, on the learned potentials PET-MAD-XS and PET-MAD-S (1.6), which have no spin, tried 7,369 structures, with the added atoms on the surface, in its bonds and beneath it. The lowest structures with other added elements were also tried here, first on a learned potential. The surface's own atoms could move, but none was added or lost. A structure didn't count if a molecule had come off, if two like added atoms had bonded, if one lay among the held atoms, or if it stood over 6 Å above the starting top. DFT calculated 3 of them and relaxed 2, with PET-MAD-S choosing the optimiser's steps. DFT ranked them without spin, apart from the few that had a search for lower states. The lowest in this cell needn't be the real surface's form, nor one that it can reach.", "known_errors": "This kind's check against measurements passed for structures, and missed for energies and levels. In r²SCAN+rVV10, 25 bond lengths of adatoms on metals, Si and Ge were off by a mean 1.3% (0.03 Å), and the commonest site was right in all 30 layers, though for I on Ni(100) the lowest structure was a rebuilt one, and not the measured overlayer. It overbound H, O, Cl and I on metals by a mean 12% of the bond to the free atom (0.41 eV in 14 cases, against a mark of 8%), and by 28% in the four with a halogen. On those 14, rev-vdW-DF2 erred by 12% and RPBE by 5%. They take the lowest calculated coverage, which can be below the measured one. In r²SCAN+rVV10, eight changes of a work function, ionisation energy or electron affinity were off by a mean 38% (0.51 eV, against a mark of 25%), and 11 of 12 measured signs were right. The largest error was 87% (2.6 eV), for O on diamond, where the search found a rebuilt layer that the real surface needn't have. Against nine measured enthalpies of reactions among main-group gases, the bare electronic energies were off by a mean 2% (0.16 eV) in r²SCAN+rVV10, 8% in RPBE, 5% in rev-vdW-DF2 and 2% in HSE06. Against four of tungsten's fluorides, which also lack spin–orbit coupling, r²SCAN+rVV10 overbound by a mean 7% (0.9 eV). Removal energies haven't been checked against measurements, and aren't etch rates. They can jump by several eV between coverages, with how well the hole heals. Of about 1,600 whose remaining atoms another calculation also reached, a fifth were over 10% lower with the rest in its lowest known form. RPBE's removal energies can be far below the others'. In one test each on Si, TiN and HfO₂, relaxing the slabs in RPBE at its own volume raised them by 1, 5 and 19% (up to 0.65 eV), which closed under a fifth of that difference. A second search, twice as hard and from another seed, ended over 0.05 eV a cell above or below the first in 3 of 78 plain overlayers, and in 33 of 76 rebuilt layers. Those 33 differed by a median 3% of the mean reaction energy (0.04 eV), and four by over 10%. On the same structures and one k-point, VASP differed from our DFT code by a mean 0.7% in both 173 reaction energies (0.01 eV) and 100 removal energies (0.03 eV).", "lowest_structure_in_r²SCAN+rVV10": "The added atoms lie on the surface, and break none of its back bonds.", "reaction_energies_eV (negative is downhill)": [{"reaction": "1/2 Br₂(g) → Br(surface)", "mean_from_the_starting_surface": {"r²SCAN+rVV10": -1.54, "RPBE": -0.81, "rev-vdW-DF2": -1.27}, "methods_on_its_sign": "they agree"}, {"reaction": "Br(g) → Br(surface)", "mean_from_the_starting_surface": {"r²SCAN+rVV10": -2.71, "RPBE": -1.93, "rev-vdW-DF2": -2.51}, "methods_on_its_sign": "they agree"}, {"reaction": "HBr(g) → Br(surface) + 1/2 H₂(g)", "mean_from_the_starting_surface": {"r²SCAN+rVV10": -1.02, "RPBE": -0.33, "rev-vdW-DF2": -0.82}, "methods_on_its_sign": "they agree"}], "taking_off_an_atom": {"about": "The energy to take one atom of the surface into the gas, alone or with ligands from within 5 Å. PET-MAD-S ranked up to 12 unlike atoms that have enough within that reach, mostly with only their own and the nearest others, and DFT relaxed what the easiest of those left behind. That had no further search, so each value is an upper bound on its reaction's energy in this cell. A lone atom was taken from a modified site. Bonds and moves are net changes, since a like atom can drop into the hole. Only these products were tried.", "from_this_surface": [{"leaves_as": "Au(g)", "its_unpaired_electrons_in_r²SCAN+rVV10": 1, "energy_eV": {"r²SCAN+rVV10": 4.14, "RPBE": 2.66, "rev-vdW-DF2": 3.67}, "methods_on_the_sign": "they agree", "bonds_cut": {"Au–Au": 7, "Au–Br": 1}, "net_bonds_gained_by_the_rest": {"Au–Br": 2}, "atoms_tried": 1, "largest_move_of_the_rest_Å": 1.6}, {"leaves_as": "AuBr(g)", "its_unpaired_electrons_in_r²SCAN+rVV10": 0, "energy_eV": {"r²SCAN+rVV10": 4.02, "RPBE": 2.2, "rev-vdW-DF2": 3.47}, "methods_on_the_sign": "they agree", "bonds_cut": {"Au–Au": 8, "Au–Br": 2}, "net_bonds_gained_by_the_rest": {"Au–Au": 1}, "its_ligands": "It had none of its 1 ligand, and took 1 from other atoms.", "atoms_tried": 3, "largest_move_of_the_rest_Å": 0.34}], "from_the_starting_surface": [{"leaves_as": "Au(g)", "its_unpaired_electrons_in_r²SCAN+rVV10": 1, "energy_eV": {"r²SCAN+rVV10": 4.23, "RPBE": 2.85, "rev-vdW-DF2": 3.81}, "methods_on_the_sign": "they agree", "bonds_cut": {"Au–Au": 8}, "atoms_tried": 1, "largest_move_of_the_rest_Å": 0.12}]}, "the_modified_layer": {"about": "All in r²SCAN+rVV10, as means over each group. For the surface's own atoms, two numbers are the values before and after the modification. Bonds are judged by distance. A back bond joins two of the starting surface's atoms, other than H and terminal groups, and counts as broken once it's 25% longer or another atom has gone into it. ICOHP (more negative for a stronger covalent bond, and not a bond energy) and the bond order ICOBI come from our DFT code's own, still provisional projection, and compare only between bonds of the same elements. Bader's charges are left out where their basins are in doubt. Löwdin's depend on the projection, and show only trends.", "added_atoms": [{"atoms": "1 Br, bonded to 2 Au", "height_over_those_Å": 2.01, "Bader_charge_e": -0.32, "Löwdin_charge_e": -0.4, "Br–Au": {"length_Å": 2.599, "ICOHP_eV": -1.47, "ICOBI": 0.25}}], "lowest_and_highest_added_atom_over_the_starting_top_Å": [2.1, 2.1], "mean_distance_to_the_nearest_like_added_atom_Å": {"Br": 11.6}, "the_surface's_atoms": [{"atoms": "2 Au, bonded to 1 Br of the added atoms", "rise_Å": 0.1, "Bader_charge_e": [-0.05, 0.06], "change_of_Löwdin_charge_e": 0.16, "back_bonds_an_atom": {"before": 8.0, "kept": 8.0}, "kept_back_bonds": {"to": "Au", "length_Å": [2.891, 2.954], "ICOHP_eV": [-0.71, -0.64], "ICOBI": [0.116, 0.103]}}], "broken_back_bonds_in_the_cell": 0}, "levels_eV": {"work_function_before_and_after": {"r²SCAN+rVV10": [5.12, 5.29], "RPBE": [4.85, 5.02], "rev-vdW-DF2": [5.31, 5.44]}, "its_change": {"r²SCAN+rVV10": 0.17, "RPBE": 0.17, "rev-vdW-DF2": 0.13}}, "other_structures": {"others_that_r²SCAN+rVV10_relaxed_to_within_0.01_to_0.2_eV_a_cell": 1, "some_with_other_sites_or_bonds (which needn't be the next lowest)": [{"r²SCAN+rVV10_energy_above_this_one_eV_a_cell": 0.09, "added_atoms": "1 Br bonded to 3 Au. Broken bonds of the surface's own: 0."}]}, "structure": {"about": "Relaxed in r²SCAN+rVV10, in Cartesian Å, and without its 48 deepest atoms.", "cell": [[11.597, 0.0, 0.0], [0.0, 11.597, 0.0], [0.0, 0.0, 28.0]], "added": ["Br 5.80 10.13 12.28"], "others": ["Au 4.15 10.15 10.28", "Au 7.45 10.15 10.28", "Au 10.15 4.35 10.18", "Au 1.45 4.35 10.18", "Au 1.38 10.15 10.17", "Au 10.22 10.14 10.17", "Au 7.25 4.35 10.17", "Au 4.35 4.35 10.17", "Au 1.44 1.45 10.17", "Au 10.16 1.45 10.17", "Au 7.26 1.51 10.17", "Au 4.34 1.51 10.17", "Au 10.16 7.24 10.17", "Au 1.44 7.24 10.17", "Au 7.26 7.19 10.17", "Au 4.34 7.19 10.17", "Au 5.80 8.73 8.23", "Au 5.80 11.56 8.23", "Au 8.68 11.58 8.17", "Au 8.68 8.71 8.17", "Au 2.92 8.71 8.17", "Au 2.92 11.58 8.17", "Au 5.80 5.81 8.14", "Au 5.80 2.89 8.14", "Au 0.00 2.90 8.14", "Au 0.00 5.79 8.14", "Au 8.71 5.80 8.14", "Au 8.71 2.90 8.14", "Au 2.89 5.80 8.14", "Au 2.89 2.90 8.14", "Au 0.00 8.68 8.12", "Au 0.00 0.01 8.12"]}, "run_times": ["r²SCAN+rVV10 relaxation of the starting surface in our DFT code, with other functionals' single points (80 atoms): 1,830 s on 16 vCPUs (AMD EPYC).", "r²SCAN+rVV10 relaxations of a gas in our DFT code, with other functionals' single points, 6 runs (1 to 2 atoms): 29 to 625 s each on 8 vCPUs (AMD EPYC).", "relaxations with the treatment undone, on the learned potential PET-MAD-S (1.6): 56 s on 32 vCPUs (AMD EPYC 9755).", "r²SCAN+rVV10 relaxations of the surfaces that products leave behind, in our DFT code, with other functionals' single points, 2 runs (79 to 80 atoms): 999 to 1,777 s each on 32 vCPUs (AMD EPYC).", "basin hopping on the learned potentials PET-MAD-XS and PET-MAD-S (1.6), 2 runs (81 atoms): 795 to 1,024 s each on 16 vCPUs (AMD EPYC).", "r²SCAN+rVV10 relaxations of a coverage's candidates in our DFT code, with other functionals' single points (81 atoms): 2,253 s on 32 vCPUs (AMD EPYC).", "relaxations with a learned potential, and not DFT, 2 runs (81 atoms): 1 s each on one shared H100."]}